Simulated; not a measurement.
{"formula": "V4Cr2C3S3", "space_group": "C2/c", "property": "electric field gradients and quadrupole couplings", "method": {"name": "r²SCAN", "program": "dft", "known_error": "In our tests on 74 crystals, none a known magnet or with a U, 83 quadrupole couplings lay typically 10% from the measured ones, but small ones can be far off, and in four salts with nearly degenerate d orbitals Fe's Mössbauer splittings were mostly 1.6 to 3 times too large."}, "notes": ["The gradients are for atoms at rest. Vzz is the tensor's principal value of largest size. A coupling is the size of eQVzz/h, for the isotope's tabulated quadrupole moment Q (Stone, IAEA, INDC(NDS)-0833, 2021). A site's number counts its element's sites in the structure's order.", "The gradients are those of the magnetic state, whose order, uneven filling of the orbitals or slight distortion can give a site a gradient or an asymmetry that the structure's symmetry forbids. Where it makes a site's atoms differ, the largest is given. An NQR line leaves out the hyperfine field of that order, which would split it.", "The remaining notes are on the crystal's structure and ground state.", "r²SCAN can give a metal moments that are too large, or that the real one lacks, and can choose the wrong order.", "r²SCAN puts the magnetic metals Cr, Fe and Co too low in energy beside many of their compounds, so this crystal's energy above the hull may be too high."], "caution": "Some of these results are doubtful; see the notes after them.", "structure": {"cell": {"a": 9.48, "b": 5.478, "c": 11.08, "beta": 106.65}, "sites": [["V", "8f", 0.1152, 0.0835, 0.095], ["V", "8f", 0.2186, 0.084, 0.405], ["Cr", "8f", 0.052, 0.4167, 0.9059], ["C", "4c", 0.25, 0.25, 0], ["C", "8f", 0.0828, 0.251, 0.5], ["S", "4e", 0, 0.9116, 0.25], ["S", "8f", 0.1639, 0.4193, 0.2495]], "relaxed_in": "r²SCAN", "starting_structure": "a calculated one from the Open Quantum Materials Database"}, "values": {"sites": {"V1": {"Vzz_1e21_V_per_m2": 4.33, "asymmetry": 0.09, "Vzz_axis": "at 60° to its shortest bond (to C)", "isotope": "51V", "quadrupole_coupling_size_MHz": 5.44, "highest_NQR_line_MHz": 1.17}, "V2": {"Vzz_1e21_V_per_m2": 4.3, "asymmetry": 0.13, "Vzz_axis": "at 62° to its shortest bond (to C)", "isotope": "51V", "quadrupole_coupling_size_MHz": 5.41, "highest_NQR_line_MHz": 1.16}, "Cr": {"Vzz_1e21_V_per_m2": 0.39, "asymmetry": 0.35, "isotope": "53Cr", "quadrupole_coupling_size_MHz": 1.4, "highest_NQR_line_MHz": 0.716}, "C1": {"Vzz_1e21_V_per_m2": 0.81, "asymmetry": 0.13}, "C2": {"Vzz_1e21_V_per_m2": 0.48, "asymmetry": 0.83}, "S1": {"Vzz_1e21_V_per_m2": 2.77, "asymmetry": 0.28, "isotope": "33S", "quadrupole_coupling_size_MHz": 4.64, "highest_NQR_line_MHz": 2.35}, "S2": {"Vzz_1e21_V_per_m2": 2.89, "asymmetry": 0.3, "isotope": "33S", "quadrupole_coupling_size_MHz": 4.85, "highest_NQR_line_MHz": 2.46}}}, "ground_state": {"method": "r²SCAN", "program": "dft", "energy_above_hull_meV_per_atom": 161, "magnetic_order": "antiferromagnetic"}, "notes_on_the_results": {"notes": ["By Löwdin's projections, V1's d orbitals hold 3.84 electrons, and dxy + dx²−y² − (dxz + dyz)/2 − dz² is +0.29, with z along the axis of Vzz; V2's d orbitals hold 3.84 electrons, and dxy + dx²−y² − (dxz + dyz)/2 − dz² is +0.29, with z along the axis of Vzz. These counts move charge from anions to cations, so they compare only between sites with like neighbours, and to about 0.03 electron. A positive imbalance makes Vzz more positive, but uneven p orbitals, which aren't counted, often outweigh it.", "At Cr, C1, C2, S1 and S2, a coarser mesh of k-points may change the gradient by up to a quarter, or by 0.04 × 10²¹ V/m² where it is small.", "Where the asymmetry is near 1, Vzz's sign and axis say little.", "The remaining notes are on the crystal's structure and ground state.", "The ground state's bands, in r²SCAN, touch or overlap only slightly, and that functional can close a real gap."]}, "run_times": {"this_property": ["r²SCAN single point with electric field gradients, 2 runs (24 atoms, spin-polarised): 3.4 min (720 k-points) and 5.6 min (324 k-points) on 16 vCPUs.", "r²SCAN single point (24 atoms, 324 k-points, spin-polarised): 4.3 min on 16 vCPUs (Intel Xeon).", "Together these used 3.6 vCPU-hours."]}}